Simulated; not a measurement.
{"formula": "Ti2NiCu", "space_group": "P4/mmm", "property": "Bader charges", "method": {"name": "r²SCAN, with Bader's analysis of the density", "program": "our DFT code", "known_error": "In our tests on over 100 crystals, our DFT code's and VASP's mean charges of an element differed by 0.01 e in the median, and by about 0.3 e at most, in perchlorates, where our DFT code's match a calculation with all the electrons."}, "notes": ["A Bader charge is not an oxidation state: in a salt it's usually smaller, and in an alloy it also counts how the atoms share the space.", "Our own script averages the atoms' charges, and gives any maximum of the density on a bond between two like atoms of a non-metal or metalloid to those atoms.", "Electrons between the atoms, as in an electride, count as an atom's unless the density has a maximum there.", "The remaining notes are on the crystal's structure and ground state.", "r²SCAN can give a metal moments that are too large, or that the real one lacks, and can choose the wrong order."], "caution": "The crystal's structure or ground state is in some doubt; see the notes after the results.", "values": {"mean_charges_e": {"Ti": 1.27, "Ni": -1.36, "Cu": -1.17}, "mean_basin_volumes_Å3": {"Ti": 10.6, "Ni": 17.0, "Cu": 17.1}}, "structure": {"cell": {"a": 2.967, "c": 6.298}, "sites": [["Ti", "2g", 0, 0, 0.2426], ["Ni", "1c", 0.5, 0.5, 0], ["Cu", "1d", 0.5, 0.5, 0.5]], "relaxed_in": "r²SCAN", "starting_structure": "a calculated one from the Materials Project"}, "ground_state": {"method": "r²SCAN", "program": "our DFT code", "energy_above_hull_meV_per_atom": 76, "magnetic_order": "antiferromagnetic", "kind_of_order_is_decided_in_this_method": false}, "notes_on_the_results": {"notes": ["The remaining notes are on the crystal's structure and ground state.", "Another structure of this formula, one from the Materials Project in space group Pmm2, lies 25 meV per atom below the crystal.", "The magnetic order is undecided, since the lowest states are too close to rank with confidence."]}, "run_times": {"this_property": ["Our DFT code, r²SCAN single point with Bader charges (8 atoms, 1,936 k-points, spin-polarised): 26 s on 16 vCPUs (Intel Xeon)."]}}